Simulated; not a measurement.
{"reaction": "Mo(CO)5(N2) → Mo(CO)5 + N2", "what": "Loss of N2 from pentacarbonyl(dinitrogen)molybdenum as a neutral molecule, in the gas", "ligands": {"CO": "carbonyl", "N2": "dinitrogen"}, "about": "Each species is calculated as one uncharged molecule in vacuum, in its lowest form found, whatever its form in a real solid, liquid or vapour. Molecules are chosen to fill series, and some have never been made.", "series": ["Loss of N2 from M(CO)5(N2) as a neutral molecule, in the gas", "Loss of L from Mo(CO)5L as a neutral molecule, in the gas"], "method": {"program": "The DFT code, in Gaussian basis sets, with all electrons and scalar relativity (X2C).", "structures": "Shapes, conformers and spins were searched with the learned potential OrbMol-v2. The lowest few of each spin were then relaxed in PBE0-D3(BJ), which also gave the harmonic vibrations. That used x2c-TZVPPall on C and H, and the energies' basis on other atoms.", "energies": "Single points on those structures, each with a search for lower electronic states, in x2c-TZVPPall (quadruple zeta from K on) with added diffuse functions, and with no counterpoise correction. Open shells are unrestricted, and so is a singlet where that lowers it. Each species has the spin that is lowest in ωB97M-V, which is the main method. ωB97M(2) is a double hybrid. Its second-order term can fail badly for a partly filled d shell, above all in the first row.", "CCSD(T)": "On restricted Hartree–Fock orbitals, in x2c-TZVPPall, plus MP2's change on going to x2c-QZVPPall with added diffuse functions. Hf to Hg instead have cc-pwCVTZ-PP and cc-pwCVQZ-PP, with core potentials. The valence is correlated, with any shells just under it, and the rest is frozen. It isn't extrapolated to a complete basis.", "thermal_terms": "An ideal gas at 1 bar, of rigid rotors with PBE0-D3(BJ)'s unscaled harmonic vibrations. The entropy of modes under about 100 cm⁻¹ is damped by Grimme's formula. Only one conformer counts, so entropies and free energies of floppy molecules are rough. All the methods share these terms, and the spin–orbit shift.", "charges_and_bond_orders": "Intrinsic charges and spin populations come from the DFT code's own form of intrinsic atomic orbitals, and bond orders are Wiberg–Mayer indices in similar orbitals.", "spin_orbit_coupling": "Its shift is that of self-consistent two-component PBE0, in a triple-zeta basis with spin–orbit core potentials on heavy atoms. A light degenerate radical has its first-order lowering instead, and a free F, Cl or Br atom has its hydride's shift plus that lowering (an atom's from the DFT code's built-in PBE atom)."}, "check_against_measurements": "On 25 measured binding enthalpies of neutral ligands (mostly CO on transition metals, and amines and ethers on group 13), ωB97M-V is off by a mean of 13 kJ/mol (12%), and misses the marks that were set beforehand. Its changes between like molecules are 52% off, and 23 of the 27 clear ones have the right sign. The other methods' mean errors are PBE0-D3(BJ) 14% (a miss), r²SCAN-D4 17% (a miss), ωB97M(2) 27% (a miss), CCSD(T) 9.9% on 18. CCSD(T)'s leaves out 2 cases with a free Cu atom or opposed spins, withheld by a rule made after this check showed that such values can be far off.", "check_of_the_search": "Of 139 random reactions that were searched again, with 2.5 times the effort and other random starts, 0 of 263 species and 2 of 32 saddles came out over 4 kJ/mol lower. The largest fall in a barrier was 41 kJ/mol (13%). The reaction enthalpies moved by a mean of 0.1 kJ/mol (0.04%). That leaves out 1 whose repeat hadn't ended.", "products_less_reactants": {"enthalpy_at_298_K_kJ_per_mol": {"ωB97M-V": 76.2, "PBE0-D3(BJ)": 86.9, "r²SCAN-D4": 90.7, "ωB97M(2)": 86.8, "CCSD(T)": 81.1}, "agreement": "The 5 values agree on its sign. They span 15 kJ/mol, or 19% of ωB97M-V's.", "its_parts_kJ_per_mol": {"ωB97M-V electronic energy": 81.4, "spin–orbit shift": -0.1, "PBE0-D3(BJ) zero-point energy": -6.9, "heating to 298 K": 1.7}, "PBE0-D3(BJ)_entropy_at_298_K_J_per_mol_K": 144, "ωB97M-V_Gibbs_energy_at_1_bar_kJ_per_mol": {"298 K": 33, "500 K": 3, "700 K": -27}, "D3(BJ)_dispersion's_part_of_PBE0's_value_kJ_per_mol": 10.1}, "the_broken_bond_in_PBE0-D3(BJ)": {"ligand": "N2", "distances_Å": {"Mo–N": 2.138}, "bond_order": 0.44, "relaxed_force_constant_N_per_m": 125, "ligand's_intrinsic_charge_e": 0.01, "ligand's_Bader_charge_e": -0.16, "electronic_energy_to_part_the_unrelaxed_fragments_kJ_per_mol": 97, "their_relaxation_afterwards_kJ_per_mol": {"the rest": -5, "the ligand": 0}}, "ceilings_on_the_rate": {"method": "A rough ceiling, as no path was searched: the equilibrium constant, times the rate at which the two products would rejoin if every collision of hard spheres 5 Å across did so, and at most kT/h. A barrier to rejoining, a change of spin or the need to line up makes the real rate lower, perhaps by powers of ten. It's the forward rate alone, in the high-pressure limit, so a small molecule at a reactor's pressure can be far slower, and a surface far faster. The rates aren't checked against measurements, and an error of 10 kJ/mol changes one 8-fold at 300 °C. The methods share their entropies, whose error can be tenfold too, and isn't in the spread.", "200 °C": {"log10_of_the_rate_per_s": {"ωB97M-V": 9.1, "PBE0-D3(BJ)": 7.9, "r²SCAN-D4": 7.5, "ωB97M(2)": 8.0, "CCSD(T)": 8.6}, "spread_across_methods_in_powers_of_ten": 1.6, "in_ωB97M-V": {"set_by": "the products' parting", "ΔH_kJ_per_mol": 75, "log10_of_the_prefactor_of_exp(−ΔH/RT)_per_s": 17.4}}, "300 °C": {"log10_of_the_rate_per_s": {"ωB97M-V": 10.6, "PBE0-D3(BJ)": 9.6, "r²SCAN-D4": 9.2, "ωB97M(2)": 9.6, "CCSD(T)": 10.1}, "spread_across_methods_in_powers_of_ten": 1.3, "in_ωB97M-V": {"set_by": "the products' parting", "ΔH_kJ_per_mol": 74, "log10_of_the_prefactor_of_exp(−ΔH/RT)_per_s": 17.3}}, "400 °C": {"log10_of_the_rate_per_s": {"ωB97M-V": 11.6, "PBE0-D3(BJ)": 10.8, "r²SCAN-D4": 10.5, "ωB97M(2)": 10.8, "CCSD(T)": 11.2}, "spread_across_methods_in_powers_of_ten": 1.1, "in_ωB97M-V": {"set_by": "the products' parting", "ΔH_kJ_per_mol": 72, "log10_of_the_prefactor_of_exp(−ΔH/RT)_per_s": 17.2}}}, "species": [{"species": "Mo(CO)5(N2)", "name": "pentacarbonyl(dinitrogen)molybdenum", "formula": "C5MoN2O5", "spin": "singlet", "spins_tried": ["singlet", "triplet", "quintet"], "starts_relaxed": {"by the learned potential": 28, "by DFT, until clearly higher": 3}, "in_PBE0-D3(BJ)": {"bonds_to_the_centre": [{"ligand": "CO", "count": 1, "distances_Å": {"Mo–C": 1.993}, "bond_order": 0.96, "relaxed_force_constant_N_per_m": 255, "ligand's_intrinsic_charge_e": -0.05}, {"ligand": "CO", "count": 4, "distances_Å": {"Mo–C": 2.049}, "bond_order": 0.8, "relaxed_force_constant_N_per_m": 201, "ligand's_intrinsic_charge_e": -0.04}, {"ligand": "N2", "count": 1, "distances_Å": {"Mo–N": 2.138}, "bond_order": 0.44, "relaxed_force_constant_N_per_m": 125, "ligand's_intrinsic_charge_e": 0.01}], "angles_degrees": {"C–Mo–C": [89, 90, 177], "C–Mo–N": [91, 180]}, "centre's_charge_e": {"intrinsic": 0.22, "Bader": 1.34}, "dipole_moment_D": 1.5, "highest_filled_level_eV": -7.02, "orbital_gap_eV": 4.97, "zero_point_energy_kJ_per_mol": 130.8, "entropy_at_298_K_J_per_mol_K": 489, "strongest_harmonic_infrared_bands_[cm⁻¹,km/mol]": [[390, 118], [621, 172], [2086, 5334], [2190, 207], [2372, 258]], "atoms_Å": "Mo 0.000 0.000 0.000; C 0.146 1.171 -1.607; O 0.230 1.841 -2.527; C -1.589 -0.940 -0.889; O -2.466 -1.435 -1.416; C -1.276 1.374 0.826; O -1.980 2.161 1.248; C 1.283 -1.318 -0.902; O 1.997 -2.023 -1.437; C 1.596 0.996 0.812; O 2.483 1.573 1.226; N -0.157 -1.256 1.723; N -0.237 -1.900 2.608"}}, {"species": "Mo(CO)5", "name": "pentacarbonylmolybdenum", "formula": "C5MoO5", "spin": "singlet", "spins_tried": ["singlet", "triplet", "quintet"], "starts_relaxed": {"by the learned potential": 42, "by DFT, until clearly higher": 4}, "in_PBE0-D3(BJ)": {"bonds_to_the_centre": [{"ligand": "CO", "count": 4, "distances_Å": {"Mo–C": 2.046}, "bond_order": 0.82, "relaxed_force_constant_N_per_m": 198, "ligand's_intrinsic_charge_e": -0.05}, {"ligand": "CO", "count": 1, "distances_Å": {"Mo–C": 1.924}, "bond_order": 1.24, "relaxed_force_constant_N_per_m": 331, "ligand's_intrinsic_charge_e": -0.04}], "angles_degrees": {"C–Mo–C": [88, 90, 177]}, "centre's_charge_e": {"intrinsic": 0.24, "Bader": 1.26}, "dipole_moment_D": 2.69, "highest_filled_level_eV": -7.0, "orbital_gap_eV": 3.77, "zero_point_energy_kJ_per_mol": 109.0, "entropy_at_298_K_J_per_mol_K": 441, "strongest_harmonic_infrared_bands_[cm⁻¹,km/mol]": [[390, 134], [609, 67], [637, 66], [2043, 948], [2081, 4539]], "atoms_Å": "Mo 0.000 0.000 0.000; C 1.717 0.763 -0.808; O 2.634 1.202 -1.319; C -0.893 0.400 -1.657; O -1.426 0.639 -2.645; C -1.771 -0.740 0.709; O -2.786 -1.134 1.038; C -0.516 1.865 0.662; O -0.837 2.914 0.965; C 0.463 -1.842 -0.761; O 0.684 -2.846 -1.246"}}, {"species": "N2", "name": "nitrogen", "formula": "N2", "smiles": "N#N", "spin": "singlet"}], "run_times": ["search over shapes, conformers and spins, with the learned potential OrbMol-v2, 3 runs (2 to 13 atoms): 12 to 77 s each on 4 vCPUs (AMD EPYC, Intel Xeon).", "PBE0-D3(BJ) relaxations and vibrations, in the DFT code, 2 runs (11 to 13 atoms): 749 to 941 s each on 8 vCPUs (AMD EPYC).", "single points in four functionals, with PBE0's charges and bond orders, in the DFT code, 2 runs (11 to 13 atoms): 157 to 182 s each on 8 vCPUs (AMD EPYC).", "PBE0-D3(BJ) relaxations and vibrations, in the DFT code (2 atoms): 4 s on 4 vCPUs (AMD EPYC).", "single points in four functionals, with PBE0's charges and bond orders, in the DFT code (2 atoms): 9 s on 4 vCPUs (AMD EPYC).", "PBE0 single points without and with spin–orbit coupling, in the DFT code (13 atoms): 22 s on 8 vCPUs (AMD EPYC).", "CCSD(T) in a triple-zeta basis, and MP2 in a quadruple-zeta one, in the DFT code, 2 runs (11 to 13 atoms): 331 to 737 s each on 16 vCPUs (AMD EPYC).", "PBE0 single points without and with spin–orbit coupling, in the DFT code, 2 runs (2 to 11 atoms): 3 to 14 s each on 4 vCPUs (AMD EPYC).", "CCSD(T) in a triple-zeta basis, and MP2 in a quadruple-zeta one, in the DFT code (2 atoms): 3 s on 4 vCPUs (AMD EPYC).", "PBE0-D3(BJ) single points of the two unrelaxed fragments, in the DFT code (11 atoms): 13 s on 4 vCPUs (AMD EPYC)."]}